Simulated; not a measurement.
{"formula": "Mg2PtZn6", "space_group": "C2/m", "property": "orbital make-up of the electronic states", "method": {"name": "r²SCAN, with Löwdin's projections of the states", "program": "our DFT code", "known_error": "In our tests on 61 crystals, our DFT code and VASP agreed within 0.05 eV on a centre and 1 point on a share nine times in ten, but another choice of orbitals often changes a share by 10 to 60% of itself, and typically moves a centre by 0.1 eV, or by 0.3 for an early metal's d and 0.7 for a metal's p."}, "notes": ["Our DFT code projects the states on free atoms' orbitals, made orthogonal by Löwdin's method, and our own script averages over energy, so counts and shares are approximate.", "A shell's centre is the mean energy of the middle 80% of its filled states, over all its element's atoms, and its marks are the means around their 10% and 90% points. Its count includes its share of the bonds, so a formally empty shell has one too.", "In our tests against measurement (in arXiv:1505.05245 and arXiv:2007.11150), r²SCAN put the d states of Zn and Cd 1.6 to 3.2 eV too high.", "Energies are from the Fermi level, and states are counted down to −12 eV, or −17 for Zn 3d. A shell may have gaps between its marks, so its centre is a mean and needn't be a level. Weight in a distant band can pull a mark far out, and the centre too.", "Densities of states are of both spins, and are converged to about 5%, except beside narrow peaks and in dips. Those at the Fermi level are averaged over about 0.1 eV, so beside a steep edge they take in its tail.", "These states are calculated without spin–orbit coupling, which would split Pt 5d."], "caution": "Some of these results are doubtful; see the notes after them.", "structure": {"cell": {"a": 8.903, "b": 4.977, "c": 6.531, "beta": 99.58}, "sites": [["Mg", "4i", 0.3339, 0, 0.9137], ["Pt", "2a", 0, 0, 0], ["Zn", "4i", 0.1925, 0, 0.3846], ["Zn", "8j", 0.0737, 0.2512, 0.6874]], "relaxed_in": "r²SCAN", "starting_structure": "a calculated one from the Alexandria database"}, "values": {"filled_shells": {"Pt 5d": {"electrons_per_atom": 9.4, "centre_eV": -3.56, "lower_mark_eV": -5.3, "upper_mark_eV": -2.2}, "Zn 3d": {"electrons_per_atom": 10.0, "centre_eV": -7.73, "lower_mark_eV": -8.3, "upper_mark_eV": -7.2}}, "states_at_the_fermi_level_per_eV_per_atom": 0.26, "mean_states_per_eV_per_atom_in_ranges_from_the_fermi_level": {"−1.5 to 0 eV": 0.3, "−0.3 to 0 eV": 0.29, "0 to 0.3 eV": 0.25, "0 to 1.5 eV": 0.24}, "shares_at_the_fermi_level_percent": {"Pt 5d": 7, "Zn 3d": 1, "the rest": 92}, "states_at_the_fermi_level_per_eV_per_atom_of_its_element": {"Pt 5d": 0.16, "Zn 3d": 0.006}}, "ground_state": {"method": "r²SCAN", "program": "our DFT code", "energy_above_hull_meV_per_atom": 67, "magnetic_order": "none"}, "notes_on_the_results": {"notes": ["Within 1.5 eV of the Fermi level the density of states, per eV and atom and averaged over about 0.1 eV, is highest (0.33) at the lower end of that range. Within 1.5 eV of the Fermi level it is lowest (0.21) at +1.40 eV.", "The rest of the states lies in shells that aren't named, such as most elements' outer s, or in no orbital, as between the atoms. At the Fermi level it is so large that the named shells are a poor description. Most metals' empty p shells aren't projected on, so their neighbours' counts and shares take in part of that weight.", "The remaining notes are on the crystal's structure and ground state.", "Started from a learned potential's guess instead, DFT relaxes the crystal into another form, with space group C2/m and 15.78 Å³ per atom, which is 6 meV per atom lower, and which the energy above the hull doesn't count."]}, "run_times": {"this_property": ["Our DFT code, r²SCAN single point with density of states (9 atoms, 384 k-points, 2,250-point k-mesh for the density of states): 35 s on 16 vCPUs (AMD EPYC)."]}}